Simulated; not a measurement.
{"formula": "MgIn12Bi3", "space_group": "P4/mmm", "property": "electric field gradients and quadrupole couplings", "method": {"name": "r²SCAN", "program": "dft", "known_error": "In our tests on 74 crystals, 83 quadrupole couplings of various elements lay typically 10% from the measured ones, and within 25% four times in five, though small ones can be far off."}, "notes": ["Spin–orbit coupling is left out, which can move the gradients at and beside In and Bi. In our tests it moved some heavy elements' by next to nothing, and Bi's in Bi₂Se₃ by over half."], "caution": "Some of these results are doubtful; see the notes after them.", "structure": {"cell": {"a": 4.967, "c": 17.803}, "sites": [["Mg", "1a", 0, 0, 0], ["In", "1c", 0.5, 0.5, 0], ["In", "1d", 0.5, 0.5, 0.5], ["In", "2h", 0.5, 0.5, 0.2474], ["In", "4i", 0, 0.5, 0.1166], ["In", "4i", 0, 0.5, 0.3719], ["Bi", "1b", 0, 0, 0.5], ["Bi", "2g", 0, 0, 0.2394]], "relaxed_in": "r²SCAN", "starting_structure": "a calculated one from the Alexandria database"}, "values": {"sites": null}, "ground_state": {"method": "r²SCAN", "program": "dft", "energy_above_hull_meV_per_atom": 84, "magnetic_order": "none"}, "notes_on_the_results": {"notes": ["The gradients are for atoms at rest. Vzz is the tensor's principal value of largest size, in 10²¹ V/m², and η its asymmetry. C_Q is the size of eQVzz/h, for ²⁰⁹Bi, which has spin 9/2 and Q = −422 mb (arXiv:2503.19488). A site's number counts its element's sites in the structure's order. None is given as a value, since a gradient at Bi didn't settle.", "The gradient at Bi1 didn't settle, since its Vzz of about −2.77 changes by 4.39 on a coarser mesh of k-points.", "The gradient at Bi2 didn't settle, since its Vzz of about −2.70 changes by 1.54 on a coarser mesh of k-points.", "Vzz at other sites: Mg +0.01, In1 +1.98, In2 −2.59, In3 −3.37, In4 +3.31, In5 −1.95. Vzz at Mg is unsure, since it changes much with the k-points.", "At another element's site that isn't called unsure, a coarser mesh of k-points may change the gradient by up to a quarter, or by 0.04 × 10²¹ V/m² where it is small."]}, "run_times": {"this_property": ["r²SCAN single point with electric field gradients (16 atoms, 486 k-points, 800 eV cutoff): 81 s on 16 vCPUs (Intel Xeon).", "r²SCAN single point with electric field gradients (16 atoms, 196 k-points, 800 eV cutoff): 2.1 min on 4 vCPUs (AMD EPYC).", "Together these used 30 vCPU-minutes."]}}